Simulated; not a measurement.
{"formula": "LaIrGe", "space_group": "I4_1md", "property": "surface energy and work function", "of": {"face": "(0 0 1)", "terminations": ["half a plane of La, with Ge at 1.12 Å beneath it as cut", "half a plane of La, with Ir at 1.34 Å beneath it as cut"]}, "method": {"name": "r²SCAN on a slab", "program": "dft", "known_error": "In our r²SCAN tests, work functions were 0.2 eV too low on average and up to 0.7 (37 faces of 16 crystals), and five elements' mean surface energies within 21% of measurement; compounds' are untested."}, "notes": ["The surface stress is rough: in our test on one face of a metal, it went from 0.8 to 1.9 N/m with the mesh and the thickness.", "The cut leaves half of one plane on each side, and a face that ends in a whole plane can have very different values.", "The cut breaks 15.7 La–Ge (3.28 to 3.29 Å), 15.7 La–Ir (3.12 to 3.37 Å) and 5.2 Ir–Ge (2.46 Å) bonds per nm², for the two new faces together.", "The slab's two sides differ, so its energy and stress are their means, and any pair of numbers is in the order of the terminations.", "The slab is bare and stoichiometric. A learned potential (PET-OMat) chose its cut and starting positions, from which r²SCAN relaxed it, with its middle held. A reconstruction may have been missed, and no other thickness was tried.", "The values leave out spin–orbit coupling.", "The remaining notes are on the crystal's structure and ground state.", "A real form can lie above another if it is made at high pressure or temperature. DFT can also misrank two forms, as r²SCAN puts rutile above anatase, and hcp Co above bcc."], "structure": {"cell": {"a": 4.373, "c": 14.241}, "sites": [["La", "4a", 0, 0, 0], ["Ir", "4a", 0, 0, 0.406], ["Ge", "4a", 0, 0, 0.5784]], "relaxed_in": "r²SCAN", "starting_structure": "a calculated one from the Materials Project", "slab": {"atoms": 24, "thickness_A": 14.2, "surface_cell": {"a": 4.37, "b": 8.75, "gamma": 90.0}}}, "values": {"mean_surface_energy_J_per_m2": 1.49, "work_function_eV": [2.88, 2.69], "mean_tensile_surface_stress_averaged_over_directions_N_per_m": 0.8, "outer_atoms_move_out_from_slab_middle_A": [{"La": -0.47}, {"La": -0.34}]}, "ground_state": {"method": "r²SCAN", "program": "dft", "energy_above_hull_meV_per_atom": 6, "magnetic_order": "none"}, "notes_on_the_results": {"notes": ["Another cut of this face gives 1.53 J/m², as the mean of its two sides.", "The remaining notes are on the crystal's structure and ground state.", "The crystal lies 6 meV per atom above another structure of this formula, one built by analogy with a form of LaIrSi, in space group P2_13."]}, "run_times": {"this_property": ["The learned potential PET-OMat, first guess at the structure, which DFT may not use (6 atoms): 11 s on 4 vCPUs (AMD EPYC).", "The learned potential PET-OMat, screening and relaxations of candidate slabs, 3 runs (at most 112 atoms): from 27 s (1 face) to 1.8 min (12 faces) on 16 vCPUs (Intel Xeon), summing to 2.8 min.", "r²SCAN relaxation in a fixed cell, 5 runs (cell with vacuum): from 23 s (12 atoms, 81 k-points, 5 steps) to 4.1 min (48 atoms, 27 k-points, 7 steps) on 16 vCPUs (AMD EPYC), summing to 9.2 min.", "r²SCAN single point, 7 runs: from 22 s (12 atoms, 169 k-points, cell with vacuum) to 3.0 min (48 atoms, 52 k-points, cell with vacuum) on 16 vCPUs (AMD EPYC), summing to 9.1 min.", "r²SCAN single point, 3 runs (6 atoms): from 97 s (1,690 k-points) to 2.6 min (1,456 k-points) on 4 vCPUs (AMD EPYC), summing to 6.8 min.", "Together these used 6.1 vCPU-hours.", "These runs were for 5 cuts of its faces together."]}}